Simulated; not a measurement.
{"formula": "CdZnSe2", "space_group": "Pmn2_1", "property": "point defect", "of": {"defect": "Al on Zn's site"}, "method": {"name": "r²SCAN+rVV10 supercell at one k-point, searched from several starting structures in PBEsol, corrected for its size, and set against HSE06's band edges", "program": "VASP 6.6.1, with our DFT code for the band edges and the permittivity, and pydefect 0.10.1 for the correction", "known_error": "Twenty donors' levels were 0.15 eV from measured ones on average, but the seven deeper than 0.1 eV were 0.4 off and the worst 1.4; formation energies were 0.5 eV off for Schottky and Frenkel pairs, nearly all in halides, and a like calculation of neutral oxygen vacancies was 0.8 eV off."}, "notes": ["Charges from +1 to −1 were calculated, in a supercell of 48 atoms whose images lie 9.9 Å apart. There, at one mean-value k-point, away from Γ, VASP relaxed eleven defect structures with PBEsol, and then, with r²SCAN+rVV10, the best at each charge that the defect held. A relaxation stops, often at its first step in the second functional, once it is predicted to gain under 4 meV more in the first or 8 meV in the second, and that gain is counted. One that runs out of steps may have up to 50 meV left. The size correction (after Kumagai and Oba) uses a static permittivity of 9.4 to 9.8 by axis.", "Only the nearest neighbours are listed, so longer bonds may be left out.", "The remaining notes are on the crystal's structure and ground state.", "The gap in r²SCAN+rVV10 is typically 20 to 30% too narrow, by our tests."], "caution": "Some of these results are doubtful; see the notes after them.", "values": {"host_band_gap_eV": 1.85, "stable_charges": [1, 0], "transition_levels": [{"charges": "+1/0", "above_valence_band_eV": 1.83, "below_conduction_band_eV": 0.02, "kind": "shallow donor"}], "formation_energy_with_fermi_level_at_valence_band_top_eV": {"+1": -1.25, "0": 0.58}, "formation_energy_with_fermi_level_in_mid_gap_eV": -0.32, "growth_for_these_energies": {"favours_the_defect": "most", "chemical_potentials_from_elements_at_0_K_eV": {"Al": -0.44, "Zn": -0.2}, "in_equilibrium_with": ["the phases into which the crystal would decompose, in its place", "elemental Cd", "solid CdSe from the Materials Project", "solid ZnSe from the Materials Project", "solid CdAl₂Se₄ from the Materials Project"]}}, "structure": {"cell": {"a": 4.119, "b": 7.26, "c": 6.751}, "sites": [["Cd", "2a", 0, 0.0935, 0], ["Zn", "2a", 0, 0.4228, 0.4973], ["Se", "2a", 0, 0.1042, 0.6106], ["Se", "2a", 0, 0.4351, 0.1325]], "relaxed_in": "r²SCAN+rVV10", "starting_structure": "a calculated one from the Alexandria database"}, "ground_state": {"method": "r²SCAN+rVV10", "program": "our DFT code", "energy_above_hull_meV_per_atom": 17, "magnetic_order": "none"}, "notes_on_the_results": {"notes": ["Aligned by the mean electrostatic potential, HSE06's valence-band top lies 0.29 eV below r²SCAN+rVV10's, and its conduction-band bottom 0.25 eV above r²SCAN+rVV10's, whose gap is 1.31 eV with the supercell's settings. Unless it is said below, a deep level stays put while those edges move, so its depth changes by that edge's shift.", "The level (+1/0) is shallow: no deeper state of its electron was found by a search that began in PBEsol, and a hydrogen-like model with a calculated band mass of 0.12 free-electron masses binds it by roughly 0.019 eV.", "At a charge of +1, it has 4 Se at 2.39 to 2.44 Å, where Zn had 4 Se at 2.44 to 2.48 Å.", "These energies put the crystal 17 meV per atom above its competing phases of other formulas, which is within the functional's error, so it is taken as level with them, which narrows the chemical potentials' range or fixes them.", "At a charge of −1 the extra electrons spread widely from each of the search's usual starting structures that settled in PBEsol, whose conduction band lies too low. So four distorted starting structures were relaxed again at a k-point where that band lies 0.90 eV higher. The lowest structure that kept those electrons localised was relaxed in r²SCAN+rVV10 at the usual k-point, and kept them there too.", "With the Fermi level at the valence-band top, the formation energy is 3.69 eV at a charge of −1. By these runs that charge is never stable, and in a larger cell the defect may not keep it.", "With the Fermi level less than 1.25 eV above the valence-band top its energy is below zero, so it would form until it had pushed the Fermi level back.", "The remaining notes are on the crystal's structure and ground state.", "Another structure of this formula, one built by analogy in space group I-42d, lies 13 meV per atom below the crystal."]}, "run_times": {"this_property": ["Our DFT code, r²SCAN single point, 2 runs (8 atoms): 6 s (54 k-points) and 13 s (180 k-points) on 4 vCPUs (AMD EPYC).", "Our DFT code, r²SCAN single point with band energies, 3 runs (8 atoms): from 7 s (54 k-points, bands at 4 k-points) to 16 s (108 k-points, bands at 4 k-points) on 4 vCPUs (AMD EPYC), summing to 36 s.", "Our DFT code, HSE06 single point (8 atoms, 108 k-points): 83 s on 16 vCPUs (AMD EPYC).", "Our DFT code, r²SCAN DFPT Γ-point phonons, permittivity and Born charges with their ground state (8 atoms, 128 k-points, further k-points of its own for the field's response): 2.5 min on 16 vCPUs (AMD EPYC).", "pydefect, finite-size charge corrections, 11 runs: 2 s each on 4 vCPUs (AMD EPYC), summing to 22 s.", "Its runs, timed or not, include those on the perfect crystal, and any on an element, but not those behind its hull of competing phases."]}}